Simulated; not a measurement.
{"formula": "LiCuNp2O2Te2", "space_group": "P-4m2", "property": "Mössbauer parameters", "of": {"nucleus": "237Np"}, "method": {"name": "r²SCAN", "program": "dft", "known_error": "In our tests its isomer shifts missed 6 measured ones by 6 mm/s on average, of a range of 92."}, "notes": ["The parameters are for atoms at rest. They are calculated with harder PAW data than usual. Velocities are for the γ ray of 59.54 keV. The coupling is eQVzz, for the ground level's tabulated quadrupole moment Q of +3886 mb (Stone, IAEA, INDC(NDS)-0833, 2021).", "The isomer shift is against NpAl₂, from the density at the nucleus by a straight line that is fitted to the measured shifts of 6 sites. So few sites, of which only one is in a metal, make the known error itself unsure. The one of Np(VI) was missed by 16 mm/s when it was left out of the fit. We haven't compared this nucleus's calculated couplings with measured ones.", "Spin–orbit coupling is left out, which can move the gradients at and beside Np and Te. In our tests it moved some heavy elements' by next to nothing, and Bi's in Bi₂Se₃ by over half.", "The gradients are those of the magnetic state, whose order, uneven filling of the orbitals or slight distortion can give a site a gradient or an asymmetry that the structure's symmetry forbids.", "The remaining notes are on the crystal's structure and ground state.", "A partly filled 5f shell has several states in r²SCAN, and a calculation can end in one that is up to 0.1 eV per atom above the lowest, with another gap and another ranking of the magnetic orders.", "The ground state's moments on neptunium are the spins alone, without the orbital moments that spin–orbit coupling brings. The real moments on neptunium, and their order, may be quite different, or they may vanish.", "r²SCAN puts the filled 5f levels of neptunium too high and the empty ones too low, so the real gap may be much wider than r²SCAN's.", "With spin–orbit coupling a gap in r²SCAN is usually too narrow, so it needn't be nearer the real one than the gap without.", "r²SCAN can choose the wrong magnetic order, or give one to a crystal that really has none."], "values": {"sites": {"Np": {"isomer_shift_mm_per_s": 25, "quadrupole_coupling_mm_per_s": null}}}, "structure": {"cell": {"a": 4.104, "c": 9.433}, "sites": [["Li", "1a", 0, 0, 0], ["Cu", "1b", 0.5, 0.5, 0], ["Np", "2g", 0, 0.5, 0.3744], ["O", "1c", 0.5, 0.5, 0.5], ["O", "1d", 0, 0, 0.5], ["Te", "2g", 0, 0.5, 0.8199]], "relaxed_in": "r²SCAN", "starting_structure": "a calculated one from the Open Quantum Materials Database"}, "ground_state": {"method": "r²SCAN", "program": "dft", "energy_above_hull_meV_per_atom": 14, "magnetic_order": "antiferromagnetic"}, "notes_on_the_results": {"notes": ["At Np the calculation gives a quadrupole coupling eQVzz of +54.53 mm/s, from Vzz = +27.9 along c and η = 0.14, with Vzz in 10²¹ V/m².", "No quadrupole coupling is given as a value, since the f shell may be partly filled, and this calculation can't be relied on for which of its orbitals are filled.", "No hyperfine field is given, since at Np it usually comes mostly from the 5f electrons' orbital moment, which needs spin–orbit coupling."]}, "run_times": {"this_property": ["r²SCAN single point with electric field gradients (16 atoms, 120 k-points, spin-polarised, 800 eV cutoff): 49 s on 16 vCPUs (AMD EPYC)."]}}